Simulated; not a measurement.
{"formula": "K2SiO2(NH2)2", "space_group": "P2_1/c", "property": "Seebeck coefficient against doping and temperature", "of": {"carriers": "holes"}, "method": {"name": "Boltzmann equation at a constant relaxation time, on HSE06's bands with spin–orbit coupling, as our own script fitted them to its levels and r²SCAN's", "program": "The DFT code and BoltzTraP2 26.3.1", "known_error": "In our only tests with gaps over 1 eV in r²SCAN, on three oxides and TiCoSb, whose gaps reach 2.2 eV, it fell short of all 14 measured coefficients, typically by a third. Our checks add no k-points between the lines that a note describes, so a value can occasionally be off by several times what they show, above all where many bands cross near an edge, as in a supercell."}, "notes": ["Each mass is that of one parabolic band with as many holes and the same conductivity or Seebeck coefficient.", "The values without an axis are for grains of all orientations side by side. In so low a symmetry the axes are the conductivity's principal ones, which are found anew at each doping and temperature.", "While one sign of carrier conducts, the coefficient depends on how the relaxation time changes with energy, and not on its length. The second set of values has scattering in proportion to the density of states, which in doped crystals missed measurements by more, nearly always falling short, and sometimes had the wrong sign.", "Doping only moves the Fermi level in the static crystal's bands, which is crude at 10²¹ per cm³. Phonon drag and polarons are left out, and whether the crystal can be so doped or so heated isn't calculated.", "The remaining notes are on the crystal's structure and ground state.", "The gap in r²SCAN is typically 20 to 30% too narrow, by our tests."], "caution": "Some of these results are doubtful; see the notes after them.", "values": {"net_doping_per_cm3": [1e+18, 1e+19, 1e+20, 1e+21], "seebeck_coefficient_microvolt_per_K": {"300 K": [797, 599, 400, 201], "600 K": [836, 638, 439, 239], "900 K": [853, 654, 456, 255]}, "seebeck_coefficient_with_scattering_by_density_of_states_microvolt_per_K": {"300 K": [795, 597, 400, 209], "600 K": [870, 671, 473, 276], "900 K": [894, 695, 497, 298]}, "seebeck_coefficient_by_axis_microvolt_per_K": {"best conducting": {"300 K": [793, 595, 396, 195], "600 K": [828, 629, 430, 230], "900 K": [847, 648, 450, 250]}, "second": {"300 K": [792, 593, 395, 196], "600 K": [null, null, null, null], "900 K": [null, null, null, null]}, "third": {"300 K": [810, 612, 413, 217], "600 K": [833, 635, 436, 236], "900 K": [851, 652, 454, 253]}}, "conductivity_over_relaxation_time_1e18_per_ohm_m_s": {"300 K": [0.0018, 0.018, 0.18, 1.7], "600 K": [0.0013, 0.013, 0.13, 1.2], "900 K": [0.0011, 0.011, 0.1, 1.0]}, "conductivity_over_relaxation_time_by_axis_1e18_per_ohm_m_s": {"best conducting": {"300 K": [0.0026, 0.025, 0.25, 2.4], "600 K": [0.0017, 0.017, 0.17, 1.6], "900 K": [0.0013, 0.013, 0.13, 1.3]}, "second": {"300 K": [0.0015, 0.015, 0.15, 1.4], "600 K": [null, null, null, null], "900 K": [null, null, null, null]}, "third": {"300 K": [0.0014, 0.014, 0.14, 1.3], "600 K": [0.0011, 0.011, 0.1, 0.99], "900 K": [0.00085, 0.0085, 0.084, 0.81]}}, "fermi_level_below_the_valence_band_top_eV": {"300 K": [-0.19, -0.13, -0.07, -0.01], "600 K": [-0.42, -0.3, -0.18, -0.06], "900 K": [-0.66, -0.49, -0.31, -0.12]}, "conductivity_mass_in_electron_masses": {"300 K": [16, 16, 16, 17], "600 K": [22, 22, 22, 23], "900 K": [27, 27, 27, 28]}, "seebeck_mass_in_electron_masses": {"300 K": [10, 10, 10, 9.7], "600 K": [7.1, 7.1, 7.1, 6.7], "900 K": [5.4, 5.4, 5.4, 5.1]}, "highest_power_factor_over_relaxation_time_1e10_W_per_m_K2_s": {"300 K": 6.7, "600 K": 7.0, "900 K": 6.6}, "doping_at_that_power_factor_per_cm3": {"300 K": 1e+21, "600 K": 1e+21, "900 K": 1e+21}, "seebeck_coefficient_at_that_power_factor_microvolt_per_K": {"300 K": 201, "600 K": 239, "900 K": 255}, "gap_of_these_bands_eV": 5.67}, "structure": {"cell": {"a": 6.621, "b": 9.942, "c": 7.582, "beta": 90.99}, "sites": [["K", "4e", 0.1523, 0.0647, 0.3403], ["K", "4e", 0.163, 0.6941, 0.5241], ["Si", "4e", 0.2885, 0.0768, 0.7543], ["O", "4e", 0.1016, 0.1661, 0.6816], ["O", "4e", 0.2803, 0.5792, 0.2001], ["N", "4e", 0.2857, 0.0951, 0.9863], ["N", "4e", 0.4734, 0.6384, 0.813], ["H", "4e", 0.246, 0.1878, 0.0327], ["H", "4e", 0.4124, 0.0687, 0.0552], ["H", "4e", 0.4449, 0.6219, 0.9432], ["H", "4e", 0.4483, 0.7378, 0.7872]], "relaxed_in": "r²SCAN", "starting_structure": "a calculated one from the Materials Project"}, "ground_state": {"method": "r²SCAN", "program": "dft", "energy_above_hull_meV_per_atom": 0, "magnetic_order": "none"}, "notes_on_the_results": {"notes": ["The holes are so heavy that they may hop rather than move in bands, which the calculation assumes.", "The bands are r²SCAN's, corrected by a fit to HSE06's own levels at 36 k-points. Near the edges the fit misses a point that is left out of it by about 2 meV, on average.", "The bands have a gap of 5.67 eV, against a gap of 4.67 eV in r²SCAN with spin–orbit coupling.", "Within 0.3 eV of their top, the valence bands have maxima at Γ (one valley), at the zone-boundary point k = (0, 0.5, 0) (one valley, 0.03 eV lower), at Γ (one valley, 0.06 eV lower) and at the zone-boundary point k = (0, 0, 0.5) (one valley, 0.10 eV lower). Here k is in the reciprocal axes of the conventional cell. Valleys with a barrier of under 15 meV between them count as one. Where two bands cross, the interpolation can make the crossing look like a valley.", "The sums count the calculated bands' states within 1.2 eV of the band edges, with BoltzTraP2's limit on the Fermi function's argument (fd._FD_XMAX) set to 60. For the second set, our script finds the mean squared velocity at each energy in bins of 0.005 meV, on up to eight randomly shifted k-meshes.", "BoltzTraP2 interpolated the bands from 576 k-points that symmetry leaves distinct, and misses further points near the edges by about 1 meV. The crystal's lattice planes lie up to 9.9 Å apart, so each k-point near a band edge was put on a line of 16 across the zone, at right angles to those planes. As a check, the sums were repeated with lines of half as many, and with a Fourier series that is smoother from one line to the next, each time with other random shifts. That changes the given tables of Seebeck coefficients and conductivities by 5% or less, with a coefficient's size taken as at least 86 μV/K and at most 500. Any that it changes by over 5%, or doesn't give, is null, as is an axis's coefficient wherever its conductivity is. So is any mass or power factor that rests on one, or itself changes by over 10%, or whose best doping isn't settled.", "The highest power factor is sought among the dopings of 10¹⁷ to 10²¹ per cm³ that give the coefficient the carriers' own sign, and leave the Fermi level within 0.5 eV of the gap. At 300, 600 and 900 K it is still rising at one of those limits."]}, "run_times": {"this_property": ["r²SCAN+SOC single point with band energies, 5 runs (44 atoms, 24 k-points): from 30 s (bands at 6 k-points) to 2.0 min (bands at 42 k-points) on 16 vCPUs (Intel Xeon), summing to 6.1 min.", "Gaussian-process model of a hybrid's correction to the bands, 3 runs: 2 s each on 4 vCPUs (AMD EPYC), summing to 6 s.", "HSE06+SOC single point with band energies, 3 runs (44 atoms, 8 k-points, light settings): from 3.1 min (bands at 9 k-points) to 5.0 min (bands at 12 k-points) on 32 vCPUs (Intel Xeon), summing to 12 min.", "r²SCAN+SOC single point with band energies, 6 runs (44 atoms, 24 k-points): from 3.2 min to 5.5 min (both of those: bands at 76 k-points) on 16 vCPUs (Intel Xeon), summing to 26 min.", "BoltzTraP2, band interpolation and Boltzmann transport, 3 runs (44 atoms, 21 bands): from 29 s (308 irreducible k-points) to 32 s (576 irreducible k-points) on 4 vCPUs (AMD EPYC), summing to 91 s.", "BoltzTraP2, band interpolation and search for valleys (44 atoms, 21 bands, 123 irreducible k-points): 2 s on 4 vCPUs (AMD EPYC).", "Together these used 15 vCPU-hours."]}}